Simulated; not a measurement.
{"material": "amorphous Nd₀.₇Hf₀.₃O₁.₆₅ on GaN", "family": "amorphous insulators on GaN and silicon carbide", "design": {"channel": "GaN", "host": "Nd", "guest": "Hf", "share": 0.3, "nitrogen": 0}, "what": "one periodic stack of amorphous Nd₀.₇Hf₀.₃O₁.₆₅ and GaN(0001), with two interfaces", "formula": "Ga120Hf11Nd26H18N120O70", "method": "Quenched from the melt with the learned potential PET-MAD, and partly relaxed in r²SCAN (our DFT code) with the channel's inner planes held. The barriers use this stack's line-up, HSE06 edges for the channel, and dielectric-dependent PBE0 edges for the vibrating glass. The channel is two mirrored halves, whose backs are capped with hydrogen and face each other across a gap.", "check_against_measurements": {"summary": "Barriers for holes were compared with 18 photoemission values from three groups, mostly of simple oxides on GaN. A change of insulator within one group's values was 0.63 eV off, against 1.03 eV for predicting no change, but among the metal oxides alone it was hardly better than predicting no change. Barriers for electrons failed the same check (1.6 eV off, no better than no change), and oxynitrides, the interface's own dipole and the other properties are unchecked.", "properties": {"barrier for holes": {"bar": "missed, with an error in a change of 0.63 eV, where 0.5 was allowed and predicting no change gives 1.03", "least_change_taken_as_resolved": "0.65 eV"}}, "failed": {"barrier for electrons": "an error in a change of 1.63 eV, against a bar of 0.50 and 1.60 for predicting no change"}}, "known_limit": "Against 12 measured cases on GaN and SiC, ten of this method's conduction edges were within about 0.8 eV, as often high as low. MgO's was about 3 eV too low, and that of an oxide of Al and Ti 1.5 eV too high. So a change in the barrier for electrons between insulators was no better than predicting none. Where our DFT code holds a lanthanide's 4f shell in the core, it uses pslibrary's PAW files with an added f projector. That projector was set by agreement with VASP, so a repeat in VASP isn't wholly independent.", "caveats": ["The learned potential treated Nd as La. DFT has Nd with its 4f shell in the core, so the edges leave out any 4f levels.", "By our own rule, a cell is partly crystallised if its cations' strongest Bragg peak is over half a perfect crystal's. Glassy ones have 0.15 to 0.4 of it, and some lie between.", "The hybrid's gaps of these glasses can miss those of real films by about 2 eV either way. Silica's is 9.9 eV against a measured 8.9 (Afanas'ev and Stesmans, 2000), and MgO's barriers on GaN are 2.3 eV for holes and 0.1 for electrons, against a measured 1.2 and 2.8 (Supardan and colleagues, 2019)."], "quench_ps": 13.8, "partly_crystallised": false, "strongest_bragg_peak_of_the_cations": 0.337, "barriers_ev": {"electrons": 1.603, "holes": 0.665}, "r2scan_gap_at_one_k_point_ev": 2.243, "largest_force_left_ev_angstrom": 0.236, "structure_from_learned_potential": {"lattice_angstrom": [[9.567, 5.524, 0.0], [-9.567, 5.524, 0.0], [0.0, 0.0, 46.823]], "sites_fractional": [["Ga", 0.9936, 0.4936, 0.6012], ["Ga", 0.164, 0.8343, 0.6001], ["Ga", 0.0012, 0.0045, 0.6003], ["Ga", 0.1676, 0.3375, 0.601], ["Ga", 0.3435, 0.6758, 0.6], ["Ga", 0.3282, 0.168, 0.5984], ["Ga", 0.5091, 0.5012, 0.6021], ["Ga", 0.6676, 0.8338, 0.5988], ["Ga", 0.4965, 0.0067, 0.6], ["Ga", 0.6631, 0.3329, 0.5896], ["Ga", 0.8374, 0.6747, 0.5971], ["Ga", 0.8237, 0.1594, 0.5992], ["N", 0.1643, 0.6635, 0.5878], ["N", 0.3295, 0.0007, 0.5853], ["N", 0.1639, 0.171, 0.5856], ["N", 0.3397, 0.5035, 0.5878], ["N", 0.5058, 0.8442, 0.5855], ["N", 0.4961, 0.3329, 0.5846], ["N", 0.666, 0.6661, 0.5852], ["N", 0.8335, 0.9992, 0.5852], ["N", 0.6632, 0.1666, 0.5842], ["N", 0.8323, 0.5018, 0.5855], ["N", 0.0035, 0.8398, 0.5849], ["N", 0.9956, 0.3298, 0.5869], ["Ga", 0.1667, 0.6665, 0.5448], ["Ga", 0.3328, 0.9998, 0.5438], ["Ga", 0.1653, 0.167, 0.544], ["Ga", 0.3342, 0.5003, 0.5449], ["Ga", 0.501, 0.8348, 0.5439], ["Ga", 0.4968, 0.3335, 0.5425], ["Ga", 0.6657, 0.6663, 0.5437], ["Ga", 0.8338, 0.9994, 0.5438], ["Ga", 0.6662, 0.1639, 0.5423], ["Ga", 0.836, 0.5024, 0.5427], ["Ga", 0.0017, 0.8356, 0.5435], ["Ga", 0.9999, 0.3328, 0.5446], ["N", 0.0, 0.5, 0.5301], ["N", 0.1667, 0.8333, 0.5301], ["N", 0.0, 0.0, 0.5301], ["N", 0.1667, 0.3333, 0.5301], ["N", 0.3333, 0.6667, 0.5301], ["N", 0.3333, 0.1667, 0.5301], ["N", 0.5, 0.5, 0.5301], ["N", 0.6667, 0.8333, 0.5301], ["N", 0.5, 0.0, 0.5301], ["N", 0.6667, 0.3333, 0.5301], ["N", 0.8333, 0.6667, 0.5301], ["N", 0.8333, 0.1667, 0.5301], ["Ga", 0.0, 0.5, 0.4883], ["Ga", 0.1667, 0.8333, 0.4883], ["Ga", 0.0, 0.0, 0.4883], ["Ga", 0.1667, 0.3333, 0.4883], ["Ga", 0.3333, 0.6667, 0.4883], ["Ga", 0.3333, 0.1667, 0.4883], ["Ga", 0.5, 0.5, 0.4883], ["Ga", 0.6667, 0.8333, 0.4883], ["Ga", 0.5, 0.0, 0.4883], ["Ga", 0.6667, 0.3333, 0.4883], ["Ga", 0.8333, 0.6667, 0.4883], ["Ga", 0.8333, 0.1667, 0.4883], ["N", 0.1667, 0.6667, 0.4746], ["N", 0.3333, 1.0, 0.4746], ["N", 0.1667, 0.1667, 0.4746], ["N", 0.3333, 0.5, 0.4746], ["N", 0.5, 0.8333, 0.4746], ["N", 0.5, 0.3333, 0.4746], ["N", 0.6667, 0.6667, 0.4746], ["N", 0.8333, 1.0, 0.4746], ["N", 0.6667, 0.1667, 0.4746], ["N", 0.8333, 0.5, 0.4746], ["N", 0.0, 0.8333, 0.4746], ["N", 1.0, 0.3333, 0.4746], ["Ga", 0.1667, 0.6667, 0.4328], ["Ga", 0.3333, 1.0, 0.4328], ["Ga", 0.1667, 0.1667, 0.4328], ["Ga", 0.3333, 0.5, 0.4328], ["Ga", 0.5, 0.8333, 0.4328], ["Ga", 0.5, 0.3333, 0.4328], ["Ga", 0.6667, 0.6667, 0.4328], ["Ga", 0.8333, 1.0, 0.4328], ["Ga", 0.6667, 0.1667, 0.4328], ["Ga", 0.8333, 0.5, 0.4328], ["Ga", 0.0, 0.8333, 0.4328], ["Ga", 1.0, 0.3333, 0.4328], ["N", 0.0, 0.5, 0.4191], ["N", 0.1667, 0.8333, 0.4191], ["N", 0.0, 0.0, 0.4191], ["N", 0.1667, 0.3333, 0.4191], ["N", 0.3333, 0.6667, 0.4191], ["N", 0.3333, 0.1667, 0.4191], ["N", 0.5, 0.5, 0.4191], ["N", 0.6667, 0.8333, 0.4191], ["N", 0.5, 0.0, 0.4191], ["N", 0.6667, 0.3333, 0.4191], ["N", 0.8333, 0.6667, 0.4191], ["N", 0.8333, 0.1667, 0.4191], ["Ga", 0.0, 0.5, 0.3774], ["Ga", 0.1667, 0.8333, 0.3774], ["Ga", 0.0, 0.0, 0.3774], ["Ga", 0.1667, 0.3333, 0.3774], ["Ga", 0.3333, 0.6667, 0.3774], ["Ga", 0.3333, 0.1667, 0.3774], ["Ga", 0.5, 0.5, 0.3774], ["Ga", 0.6667, 0.8333, 0.3774], ["Ga", 0.5, 0.0, 0.3774], ["Ga", 0.6667, 0.3333, 0.3774], ["Ga", 0.8333, 0.6667, 0.3774], ["Ga", 0.8333, 0.1667, 0.3774], ["N", 0.1667, 0.6667, 0.3637], ["N", 0.3333, 1.0, 0.3637], ["N", 0.1667, 0.1667, 0.3637], ["N", 0.3333, 0.5, 0.3637], ["N", 0.5, 0.8333, 0.3637], ["N", 0.5, 0.3333, 0.3637], ["N", 0.6667, 0.6667, 0.3637], ["N", 0.8333, 1.0, 0.3637], ["N", 0.6667, 0.1667, 0.3637], ["N", 0.8333, 0.5, 0.3637], ["N", 0.0, 0.8333, 0.3637], ["N", 1.0, 0.3333, 0.3637], ["H", 0.3333, 1.0, 0.3419], ["H", 0.1667, 0.1667, 0.3419], ["H", 0.3333, 0.5, 0.3419], ["H", 0.5, 0.8333, 0.3419], ["H", 0.6667, 0.6667, 0.3419], ["H", 0.6667, 0.1667, 0.3419], ["H", 0.8333, 0.5, 0.3419], ["H", 0.0, 0.8333, 0.3419], ["H", 1.0, 0.3333, 0.3419], ["Ga", 0.0065, 0.4992, 0.0025], ["Ga", 0.1678, 0.8286, 0.9984], ["Ga", 0.0014, 0.9964, 0.9981], ["Ga", 0.1688, 0.3312, 0.0079], ["Ga", 0.3397, 0.6673, 0.0009], ["Ga", 0.3344, 0.1614, 0.9983], ["Ga", 0.5022, 0.4974, 0.0025], ["Ga", 0.6702, 0.8323, 0.9987], ["Ga", 0.4998, 0.9961, 0.999], ["Ga", 0.6681, 0.3297, 0.0005], ["Ga", 0.8358, 0.6559, 0.9997], ["Ga", 0.8358, 0.1702, 0.9992], ["N", 0.1726, 0.6669, 0.0141], ["N", 0.3329, 0.9965, 0.0131], ["N", 0.169, 0.1632, 0.013], ["N", 0.3352, 0.4985, 0.015], ["N", 0.5056, 0.8334, 0.0137], ["N", 0.4997, 0.3281, 0.0134], ["N", 0.6714, 0.6661, 0.0132], ["N", 0.8361, 0.001, 0.0118], ["N", 0.666, 0.1623, 0.0135], ["N", 0.8357, 0.492, 0.0151], ["N", 0.0011, 0.8297, 0.0125], ["N", 0.0019, 0.3296, 0.0153], ["Ga", 0.1678, 0.6678, 0.0556], ["Ga", 0.3334, 0.9991, 0.0549], ["Ga", 0.167, 0.1638, 0.0559], ["Ga", 0.3348, 0.5016, 0.057], ["Ga", 0.5015, 0.8344, 0.0553], ["Ga", 0.4999, 0.3317, 0.0554], ["Ga", 0.6685, 0.6679, 0.0553], ["Ga", 0.8337, 0.0001, 0.0545], ["Ga", 0.6662, 0.1658, 0.0552], ["Ga", 0.8331, 0.4991, 0.0561], ["Ga", 0.0005, 0.8327, 0.0546], ["Ga", 0.9983, 0.3325, 0.0569], ["N", 0.0, 0.5, 0.0691], ["N", 0.1667, 0.8333, 0.0691], ["N", 0.0, 0.0, 0.0691], ["N", 0.1667, 0.3333, 0.0691], ["N", 0.3333, 0.6667, 0.0691], ["N", 0.3333, 0.1667, 0.0691], ["N", 0.5, 0.5, 0.0691], ["N", 0.6667, 0.8333, 0.0691], ["N", 0.5, 0.0, 0.0691], ["N", 0.6667, 0.3333, 0.0691], ["N", 0.8333, 0.6667, 0.0691], ["N", 0.8333, 0.1667, 0.0691], ["Ga", 0.0, 0.5, 0.1109], ["Ga", 0.1667, 0.8333, 0.1109], ["Ga", 0.0, 0.0, 0.1109], ["Ga", 0.1667, 0.3333, 0.1109], ["Ga", 0.3333, 0.6667, 0.1109], ["Ga", 0.3333, 0.1667, 0.1109], ["Ga", 0.5, 0.5, 0.1109], ["Ga", 0.6667, 0.8333, 0.1109], ["Ga", 0.5, 0.0, 0.1109], ["Ga", 0.6667, 0.3333, 0.1109], ["Ga", 0.8333, 0.6667, 0.1109], ["Ga", 0.8333, 0.1667, 0.1109], ["N", 0.1667, 0.6667, 0.1246], ["N", 0.3333, 1.0, 0.1246], ["N", 0.1667, 0.1667, 0.1246], ["N", 0.3333, 0.5, 0.1246], ["N", 0.5, 0.8333, 0.1246], ["N", 0.5, 0.3333, 0.1246], ["N", 0.6667, 0.6667, 0.1246], ["N", 0.8333, 1.0, 0.1246], ["N", 0.6667, 0.1667, 0.1246], ["N", 0.8333, 0.5, 0.1246], ["N", 0.0, 0.8333, 0.1246], ["N", 1.0, 0.3333, 0.1246], ["Ga", 0.1667, 0.6667, 0.1664], ["Ga", 0.3333, 1.0, 0.1664], ["Ga", 0.1667, 0.1667, 0.1664], ["Ga", 0.3333, 0.5, 0.1664], ["Ga", 0.5, 0.8333, 0.1664], ["Ga", 0.5, 0.3333, 0.1664], ["Ga", 0.6667, 0.6667, 0.1664], ["Ga", 0.8333, 1.0, 0.1664], ["Ga", 0.6667, 0.1667, 0.1664], ["Ga", 0.8333, 0.5, 0.1664], ["Ga", 0.0, 0.8333, 0.1664], ["Ga", 1.0, 0.3333, 0.1664], ["N", 0.0, 0.5, 0.1801], ["N", 0.1667, 0.8333, 0.1801], ["N", 0.0, 0.0, 0.1801], ["N", 0.1667, 0.3333, 0.1801], ["N", 0.3333, 0.6667, 0.1801], ["N", 0.3333, 0.1667, 0.1801], ["N", 0.5, 0.5, 0.1801], ["N", 0.6667, 0.8333, 0.1801], ["N", 0.5, 0.0, 0.1801], ["N", 0.6667, 0.3333, 0.1801], ["N", 0.8333, 0.6667, 0.1801], ["N", 0.8333, 0.1667, 0.1801], ["Ga", 0.0, 0.5, 0.2219], ["Ga", 0.1667, 0.8333, 0.2219], ["Ga", 0.0, 0.0, 0.2219], ["Ga", 0.1667, 0.3333, 0.2219], ["Ga", 0.3333, 0.6667, 0.2219], ["Ga", 0.3333, 0.1667, 0.2219], ["Ga", 0.5, 0.5, 0.2219], ["Ga", 0.6667, 0.8333, 0.2219], ["Ga", 0.5, 0.0, 0.2219], ["Ga", 0.6667, 0.3333, 0.2219], ["Ga", 0.8333, 0.6667, 0.2219], ["Ga", 0.8333, 0.1667, 0.2219], ["N", 0.1667, 0.6667, 0.2355], ["N", 0.3333, 1.0, 0.2355], ["N", 0.1667, 0.1667, 0.2355], ["N", 0.3333, 0.5, 0.2355], ["N", 0.5, 0.8333, 0.2355], ["N", 0.5, 0.3333, 0.2355], ["N", 0.6667, 0.6667, 0.2355], ["N", 0.8333, 1.0, 0.2355], ["N", 0.6667, 0.1667, 0.2355], ["N", 0.8333, 0.5, 0.2355], ["N", 0.0, 0.8333, 0.2355], ["N", 1.0, 0.3333, 0.2355], ["H", 0.3333, 1.0, 0.2573], ["H", 0.1667, 0.1667, 0.2573], ["H", 0.3333, 0.5, 0.2573], ["H", 0.5, 0.8333, 0.2573], ["H", 0.6667, 0.6667, 0.2573], ["H", 0.6667, 0.1667, 0.2573], ["H", 0.8333, 0.5, 0.2573], ["H", 0.0, 0.8333, 0.2573], ["H", 1.0, 0.3333, 0.2573], ["O", 0.3016, 0.4553, 0.7952], ["Hf", 0.3351, 0.9853, 0.9344], ["O", 0.0748, 0.965, 0.8216], ["Hf", 0.4432, 0.4141, 0.7755], ["O", 0.2048, 0.8179, 0.789], ["O", 0.8057, 0.2756, 0.9055], ["O", 0.8264, 0.9638, 0.6894], ["Hf", 0.8331, 0.8315, 0.6602], ["O", 0.777, 0.6736, 0.6893], ["O", 0.9587, 0.4049, 0.8103], ["Nd", 0.9506, 0.1904, 0.6653], ["O", 0.3873, 0.6032, 0.9043], ["O", 0.335, 0.8811, 0.687], ["O", 0.8463, 0.6154, 0.9623], ["O", 0.4256, 0.769, 0.8141], ["O", 0.4846, 0.0444, 0.639], ["O", 0.3522, 0.3958, 0.7333], ["Nd", 0.196, 0.5949, 0.8009], ["O", 0.5452, 0.4715, 0.64], ["Nd", 0.2263, 0.8242, 0.7326], ["Hf", 0.3169, 0.019, 0.66], ["Hf", 0.2803, 0.384, 0.8859], ["O", 0.8263, 0.7175, 0.7933], ["O", 0.3329, 0.1498, 0.9584], ["O", 0.8609, 0.6901, 0.636], ["Nd", 0.9759, 0.4457, 0.8634], ["O", 0.6718, 0.114, 0.6998], ["Nd", 0.1588, 0.884, 0.8627], ["Nd", 0.7617, 0.4453, 0.7993], ["O", 0.0148, 0.002, 0.9593], ["Hf", 0.5213, 0.6493, 0.9388], ["Nd", 0.6217, 0.7426, 0.7999], ["O", 0.7702, 0.119, 0.6367], ["O", 0.3191, 0.5487, 0.6895], ["O", 0.4895, 0.1398, 0.9105], ["Nd", 0.6714, 0.5754, 0.864], ["Hf", 0.3997, 0.6091, 0.7278], ["O", 0.9517, 0.6011, 0.7646], ["O", 0.3128, 0.8406, 0.9044], ["O", 0.6719, 0.3329, 0.9604], ["O", 0.4479, 0.0073, 0.7492], ["O", 0.3799, 0.7228, 0.6377], ["Nd", 0.7408, 0.0175, 0.7326], ["O", 0.6566, 0.6145, 0.9152], ["O", 0.5686, 0.489, 0.8119], ["O", 0.0311, 0.4856, 0.9639], ["Nd", 0.1813, 0.639, 0.6631], ["O", 0.1708, 0.8482, 0.6397], ["O", 0.3664, 0.6596, 0.9623], ["O", 0.7635, 0.4312, 0.8522], ["Nd", 0.6977, 0.0418, 0.9293], ["O", 0.9644, 0.5594, 0.9122], ["Nd", 0.5588, 0.2117, 0.7245], ["O", 0.2172, 0.3203, 0.9264], ["O", 0.789, 0.2473, 0.7587], ["O", 0.696, 0.9802, 0.7864], ["Nd", 0.5611, 0.9102, 0.6676], ["Nd", 0.4291, 0.7837, 0.8643], ["Nd", 0.1968, 0.635, 0.9306], ["O", 0.9058, 0.7817, 0.8757], ["Hf", 0.8392, 0.1867, 0.7973], ["O", 0.6659, 0.1915, 0.8155], ["Nd", 0.3506, 0.3656, 0.6687], ["O", 0.2496, 0.6229, 0.7486], ["O", 0.9859, 0.0051, 0.6401], ["O", 0.641, 0.9853, 0.8799], ["O", 0.6661, 0.8262, 0.958], ["Nd", 0.7791, 0.6214, 0.7361], ["Nd", 0.8491, 0.9638, 0.8628], ["O", 0.2974, 0.2106, 0.7804], ["O", 0.7674, 0.4277, 0.7094], ["O", 0.0637, 0.6337, 0.7044], ["O", 0.3164, 0.1763, 0.6374], ["Nd", 0.1485, 0.1706, 0.7403], ["O", 0.0588, 0.9161, 0.7496], ["O", 0.6354, 0.757, 0.85], ["O", 0.1835, 0.8187, 0.959], ["O", 0.9612, 0.4747, 0.6405], ["O", 0.1986, 0.4437, 0.8554], ["O", 0.895, 0.0162, 0.9106], ["O", 0.4909, 0.9884, 0.9595], ["Nd", 0.7702, 0.4893, 0.6617], ["O", 0.5398, 0.8056, 0.7167], ["O", 0.6744, 0.8122, 0.6383], ["O", 0.4011, 0.9851, 0.8478], ["Hf", 0.0322, 0.8359, 0.788], ["O", 0.3372, 0.1476, 0.6949], ["Nd", 0.9738, 0.4334, 0.7324], ["Nd", 0.6064, 0.175, 0.866], ["Hf", 0.0949, 0.1109, 0.9225], ["O", 0.1431, 0.6726, 0.8506], ["O", 0.9179, 0.1588, 0.8351], ["Nd", 0.1544, 0.2279, 0.8187], ["O", 0.0089, 0.1809, 0.7782], ["O", 0.8416, 0.2109, 0.9607], ["O", 0.4555, 0.3808, 0.8809], ["O", 0.6096, 0.394, 0.7594], ["O", 0.1442, 0.177, 0.8776], ["O", 0.1603, 0.9764, 0.912], ["O", 0.1669, 0.3439, 0.6408], ["Hf", 0.8556, 0.3973, 0.9406], ["Nd", 0.5049, 0.3394, 0.9305], ["O", 0.5585, 0.6212, 0.7558], ["Nd", 0.9112, 0.7661, 0.9274], ["Nd", 0.4622, 0.9869, 0.7974], ["O", 0.0107, 0.2464, 0.7146], ["O", 0.4886, 0.492, 0.9633]]}, "structure_after_r2scan": {"lattice_angstrom": [[9.567, 5.524, 0.0], [-9.567, 5.524, 0.0], [0.0, 0.0, 46.823]], "sites_fractional": [["Ga", 0.9982, 0.4981, 0.6014], ["Ga", 0.1633, 0.8337, 0.6005], ["Ga", 0.9994, 0.0038, 0.6015], ["Ga", 0.1654, 0.3359, 0.6015], ["Ga", 0.3422, 0.6763, 0.6003], ["Ga", 0.3277, 0.167, 0.5983], ["Ga", 0.5041, 0.5023, 0.6019], ["Ga", 0.6657, 0.8337, 0.5994], ["Ga", 0.4953, 0.0041, 0.6], ["Ga", 0.6633, 0.3343, 0.5918], ["Ga", 0.8331, 0.6726, 0.5986], ["Ga", 0.825, 0.1632, 0.6002], ["N", 0.1659, 0.6663, 0.587], ["N", 0.3291, 0.0001, 0.5853], ["N", 0.162, 0.1693, 0.5858], ["N", 0.3355, 0.503, 0.5875], ["N", 0.505, 0.8433, 0.5853], ["N", 0.4962, 0.3336, 0.5849], ["N", 0.6643, 0.6667, 0.5853], ["N", 0.8328, 0.0006, 0.586], ["N", 0.6623, 0.1672, 0.5848], ["N", 0.8331, 0.5026, 0.5862], ["N", 0.0007, 0.8385, 0.5858], ["N", 0.996, 0.3318, 0.5869], ["Ga", 0.167, 0.667, 0.5449], ["Ga", 0.3326, 0.9995, 0.544], ["Ga", 0.1647, 0.1668, 0.5443], ["Ga", 0.3335, 0.5002, 0.5452], ["Ga", 0.501, 0.8347, 0.544], ["Ga", 0.4975, 0.3336, 0.5431], ["Ga", 0.6657, 0.6665, 0.5441], ["Ga", 0.8337, 0.9997, 0.5445], ["Ga", 0.6661, 0.1645, 0.5431], ["Ga", 0.8357, 0.5023, 0.5434], ["Ga", 0.0012, 0.8354, 0.5443], ["Ga", 0.9999, 0.333, 0.5449], ["N", 0.0, 0.5, 0.5301], ["N", 0.1667, 0.8333, 0.5301], ["N", 0.0, 0.0, 0.5301], ["N", 0.1667, 0.3333, 0.5301], ["N", 0.3333, 0.6667, 0.5301], ["N", 0.3333, 0.1667, 0.5301], ["N", 0.5, 0.5, 0.5301], ["N", 0.6667, 0.8333, 0.5301], ["N", 0.5, 0.0, 0.5301], ["N", 0.6667, 0.3333, 0.5301], ["N", 0.8333, 0.6667, 0.5301], ["N", 0.8333, 0.1667, 0.5301], ["Ga", 0.0, 0.5, 0.4883], ["Ga", 0.1667, 0.8333, 0.4883], ["Ga", 0.0, 0.0, 0.4883], ["Ga", 0.1667, 0.3333, 0.4883], ["Ga", 0.3333, 0.6667, 0.4883], ["Ga", 0.3333, 0.1667, 0.4883], ["Ga", 0.5, 0.5, 0.4883], ["Ga", 0.6667, 0.8333, 0.4883], ["Ga", 0.5, 0.0, 0.4883], ["Ga", 0.6667, 0.3333, 0.4883], ["Ga", 0.8333, 0.6667, 0.4883], ["Ga", 0.8333, 0.1667, 0.4883], ["N", 0.1667, 0.6667, 0.4746], ["N", 0.3333, 1.0, 0.4746], ["N", 0.1667, 0.1667, 0.4746], ["N", 0.3333, 0.5, 0.4746], ["N", 0.5, 0.8333, 0.4746], ["N", 0.5, 0.3333, 0.4746], ["N", 0.6667, 0.6667, 0.4746], ["N", 0.8333, 1.0, 0.4746], ["N", 0.6667, 0.1667, 0.4746], ["N", 0.8333, 0.5, 0.4746], ["N", 0.0, 0.8333, 0.4746], ["N", 1.0, 0.3333, 0.4746], ["Ga", 0.1667, 0.6667, 0.4328], ["Ga", 0.3333, 1.0, 0.4328], ["Ga", 0.1667, 0.1667, 0.4328], ["Ga", 0.3333, 0.5, 0.4328], ["Ga", 0.5, 0.8333, 0.4328], ["Ga", 0.5, 0.3333, 0.4328], ["Ga", 0.6667, 0.6667, 0.4328], ["Ga", 0.8333, 1.0, 0.4328], ["Ga", 0.6667, 0.1667, 0.4328], ["Ga", 0.8333, 0.5, 0.4328], ["Ga", 0.0, 0.8333, 0.4328], ["Ga", 1.0, 0.3333, 0.4328], ["N", 0.0, 0.5, 0.4191], ["N", 0.1667, 0.8333, 0.4191], ["N", 0.0, 0.0, 0.4191], ["N", 0.1667, 0.3333, 0.4191], ["N", 0.3333, 0.6667, 0.4191], ["N", 0.3333, 0.1667, 0.4191], ["N", 0.5, 0.5, 0.4191], ["N", 0.6667, 0.8333, 0.4191], ["N", 0.5, 0.0, 0.4191], ["N", 0.6667, 0.3333, 0.4191], ["N", 0.8333, 0.6667, 0.4191], ["N", 0.8333, 0.1667, 0.4191], ["Ga", 0.0, 0.5, 0.3774], ["Ga", 0.1667, 0.8333, 0.3774], ["Ga", 0.0, 0.0, 0.3774], ["Ga", 0.1667, 0.3333, 0.3774], ["Ga", 0.3333, 0.6667, 0.3774], ["Ga", 0.3333, 0.1667, 0.3774], ["Ga", 0.5, 0.5, 0.3774], ["Ga", 0.6667, 0.8333, 0.3774], ["Ga", 0.5, 0.0, 0.3774], ["Ga", 0.6667, 0.3333, 0.3774], ["Ga", 0.8333, 0.6667, 0.3774], ["Ga", 0.8333, 0.1667, 0.3774], ["N", 0.1667, 0.6667, 0.3637], ["N", 0.3333, 1.0, 0.3637], ["N", 0.1667, 0.1667, 0.3637], ["N", 0.3333, 0.5, 0.3637], ["N", 0.5, 0.8333, 0.3637], ["N", 0.5, 0.3333, 0.3637], ["N", 0.6667, 0.6667, 0.3637], ["N", 0.8333, 1.0, 0.3637], ["N", 0.6667, 0.1667, 0.3637], ["N", 0.8333, 0.5, 0.3637], ["N", 0.0, 0.8333, 0.3637], ["N", 1.0, 0.3333, 0.3637], ["H", 0.3333, 1.0, 0.3419], ["H", 0.1667, 0.1667, 0.3419], ["H", 0.3333, 0.5, 0.3419], ["H", 0.5, 0.8333, 0.3419], ["H", 0.6667, 0.6667, 0.3419], ["H", 0.6667, 0.1667, 0.3419], ["H", 0.8333, 0.5, 0.3419], ["H", 0.0, 0.8333, 0.3419], ["H", 1.0, 0.3333, 0.3419], ["Ga", 0.0041, 0.4996, 0.0019], ["Ga", 0.168, 0.8307, 0.9985], ["Ga", 0.0006, 0.997, 0.9976], ["Ga", 0.1686, 0.3327, 0.0068], ["Ga", 0.3364, 0.6674, 0.0012], ["Ga", 0.3342, 0.1625, 0.9979], ["Ga", 0.5013, 0.498, 0.0021], ["Ga", 0.6684, 0.8314, 0.9979], ["Ga", 0.4991, 0.9975, 0.9973], ["Ga", 0.6681, 0.3332, 0.9988], ["Ga", 0.8385, 0.6608, 0.9985], ["Ga", 0.8348, 0.1695, 0.9985], ["N", 0.1701, 0.667, 0.0142], ["N", 0.3346, 0.9984, 0.0129], ["N", 0.1685, 0.1644, 0.0127], ["N", 0.3348, 0.4995, 0.0152], ["N", 0.5048, 0.835, 0.013], ["N", 0.4999, 0.3294, 0.0131], ["N", 0.6711, 0.6669, 0.0128], ["N", 0.834, 0.0003, 0.0116], ["N", 0.6656, 0.1648, 0.0124], ["N", 0.8344, 0.4945, 0.0143], ["N", 0.0026, 0.8329, 0.0128], ["N", 0.0007, 0.3296, 0.0148], ["Ga", 0.1672, 0.6677, 0.0556], ["Ga", 0.3338, 0.9994, 0.0545], ["Ga", 0.1669, 0.1641, 0.0555], ["Ga", 0.3346, 0.5014, 0.0568], ["Ga", 0.5017, 0.835, 0.0548], ["Ga", 0.5002, 0.3318, 0.0551], ["Ga", 0.6686, 0.6681, 0.0549], ["Ga", 0.8332, 1.0, 0.0542], ["Ga", 0.6658, 0.1662, 0.0544], ["Ga", 0.8326, 0.4993, 0.0554], ["Ga", 0.0006, 0.8331, 0.0545], ["Ga", 0.9982, 0.3325, 0.0565], ["N", 0.0, 0.5, 0.0691], ["N", 0.1667, 0.8333, 0.0691], ["N", 0.0, 0.0, 0.0691], ["N", 0.1667, 0.3333, 0.0691], ["N", 0.3333, 0.6667, 0.0691], ["N", 0.3333, 0.1667, 0.0691], ["N", 0.5, 0.5, 0.0691], ["N", 0.6667, 0.8333, 0.0691], ["N", 0.5, 0.0, 0.0691], ["N", 0.6667, 0.3333, 0.0691], ["N", 0.8333, 0.6667, 0.0691], ["N", 0.8333, 0.1667, 0.0691], ["Ga", 0.0, 0.5, 0.1109], ["Ga", 0.1667, 0.8333, 0.1109], ["Ga", 0.0, 0.0, 0.1109], ["Ga", 0.1667, 0.3333, 0.1109], ["Ga", 0.3333, 0.6667, 0.1109], ["Ga", 0.3333, 0.1667, 0.1109], ["Ga", 0.5, 0.5, 0.1109], ["Ga", 0.6667, 0.8333, 0.1109], ["Ga", 0.5, 0.0, 0.1109], ["Ga", 0.6667, 0.3333, 0.1109], ["Ga", 0.8333, 0.6667, 0.1109], ["Ga", 0.8333, 0.1667, 0.1109], ["N", 0.1667, 0.6667, 0.1246], ["N", 0.3333, 1.0, 0.1246], ["N", 0.1667, 0.1667, 0.1246], ["N", 0.3333, 0.5, 0.1246], ["N", 0.5, 0.8333, 0.1246], ["N", 0.5, 0.3333, 0.1246], ["N", 0.6667, 0.6667, 0.1246], ["N", 0.8333, 1.0, 0.1246], ["N", 0.6667, 0.1667, 0.1246], ["N", 0.8333, 0.5, 0.1246], ["N", 0.0, 0.8333, 0.1246], ["N", 1.0, 0.3333, 0.1246], ["Ga", 0.1667, 0.6667, 0.1664], ["Ga", 0.3333, 1.0, 0.1664], ["Ga", 0.1667, 0.1667, 0.1664], ["Ga", 0.3333, 0.5, 0.1664], ["Ga", 0.5, 0.8333, 0.1664], ["Ga", 0.5, 0.3333, 0.1664], ["Ga", 0.6667, 0.6667, 0.1664], ["Ga", 0.8333, 1.0, 0.1664], ["Ga", 0.6667, 0.1667, 0.1664], ["Ga", 0.8333, 0.5, 0.1664], ["Ga", 0.0, 0.8333, 0.1664], ["Ga", 1.0, 0.3333, 0.1664], ["N", 0.0, 0.5, 0.1801], ["N", 0.1667, 0.8333, 0.1801], ["N", 0.0, 0.0, 0.1801], ["N", 0.1667, 0.3333, 0.1801], ["N", 0.3333, 0.6667, 0.1801], ["N", 0.3333, 0.1667, 0.1801], ["N", 0.5, 0.5, 0.1801], ["N", 0.6667, 0.8333, 0.1801], ["N", 0.5, 0.0, 0.1801], ["N", 0.6667, 0.3333, 0.1801], ["N", 0.8333, 0.6667, 0.1801], ["N", 0.8333, 0.1667, 0.1801], ["Ga", 0.0, 0.5, 0.2219], ["Ga", 0.1667, 0.8333, 0.2219], ["Ga", 0.0, 0.0, 0.2219], ["Ga", 0.1667, 0.3333, 0.2219], ["Ga", 0.3333, 0.6667, 0.2219], ["Ga", 0.3333, 0.1667, 0.2219], ["Ga", 0.5, 0.5, 0.2219], ["Ga", 0.6667, 0.8333, 0.2219], ["Ga", 0.5, 0.0, 0.2219], ["Ga", 0.6667, 0.3333, 0.2219], ["Ga", 0.8333, 0.6667, 0.2219], ["Ga", 0.8333, 0.1667, 0.2219], ["N", 0.1667, 0.6667, 0.2355], ["N", 0.3333, 1.0, 0.2355], ["N", 0.1667, 0.1667, 0.2355], ["N", 0.3333, 0.5, 0.2355], ["N", 0.5, 0.8333, 0.2355], ["N", 0.5, 0.3333, 0.2355], ["N", 0.6667, 0.6667, 0.2355], ["N", 0.8333, 1.0, 0.2355], ["N", 0.6667, 0.1667, 0.2355], ["N", 0.8333, 0.5, 0.2355], ["N", 0.0, 0.8333, 0.2355], ["N", 1.0, 0.3333, 0.2355], ["H", 0.3333, 1.0, 0.2573], ["H", 0.1667, 0.1667, 0.2573], ["H", 0.3333, 0.5, 0.2573], ["H", 0.5, 0.8333, 0.2573], ["H", 0.6667, 0.6667, 0.2573], ["H", 0.6667, 0.1667, 0.2573], ["H", 0.8333, 0.5, 0.2573], ["H", 0.0, 0.8333, 0.2573], ["H", 1.0, 0.3333, 0.2573], ["O", 0.2785, 0.4555, 0.7979], ["Hf", 0.3294, 0.9882, 0.933], ["O", 0.0508, 0.9727, 0.8267], ["Hf", 0.4187, 0.4076, 0.7792], ["O", 0.1695, 0.8139, 0.7907], ["O", 0.7797, 0.2509, 0.9046], ["O", 0.7985, 0.9656, 0.6884], ["Hf", 0.8254, 0.8345, 0.6618], ["O", 0.8084, 0.7062, 0.6948], ["O", 0.9419, 0.396, 0.8094], ["Nd", 0.9513, 0.1865, 0.6669], ["O", 0.3617, 0.6002, 0.905], ["O", 0.3157, 0.8667, 0.6887], ["O", 0.8578, 0.6407, 0.961], ["O", 0.4052, 0.7624, 0.8142], ["O", 0.48, 0.0293, 0.6392], ["O", 0.3273, 0.3884, 0.7383], ["Nd", 0.1724, 0.5962, 0.8017], ["O", 0.5234, 0.476, 0.6397], ["Nd", 0.2071, 0.8251, 0.7338], ["Hf", 0.3173, 0.0123, 0.6604], ["Hf", 0.2683, 0.3886, 0.8868], ["O", 0.8224, 0.7635, 0.7848], ["O", 0.3338, 0.1507, 0.9584], ["O", 0.8417, 0.6896, 0.6373], ["Nd", 0.9584, 0.4338, 0.8622], ["O", 0.6374, 0.102, 0.7014], ["Nd", 0.1403, 0.8716, 0.8632], ["Nd", 0.7328, 0.4173, 0.7997], ["O", 0.0043, 0.0017, 0.9589], ["Hf", 0.5013, 0.6427, 0.9388], ["Nd", 0.6037, 0.7419, 0.8001], ["O", 0.7806, 0.1402, 0.638], ["O", 0.304, 0.531, 0.6916], ["O", 0.4707, 0.1444, 0.9081], ["Nd", 0.6576, 0.5707, 0.8627], ["Hf", 0.3784, 0.6037, 0.7299], ["O", 0.9025, 0.5698, 0.7654], ["O", 0.2977, 0.8399, 0.9033], ["O", 0.6734, 0.346, 0.9585], ["O", 0.4114, 0.0002, 0.7511], ["O", 0.3806, 0.723, 0.6377], ["Nd", 0.7267, 0.0232, 0.7326], ["O", 0.6346, 0.6082, 0.9145], ["O", 0.5701, 0.5035, 0.8131], ["O", 0.0222, 0.4833, 0.9638], ["Nd", 0.1939, 0.6351, 0.6657], ["O", 0.1686, 0.8428, 0.6399], ["O", 0.3546, 0.6561, 0.9627], ["O", 0.7413, 0.4174, 0.8529], ["Nd", 0.6895, 0.032, 0.9278], ["O", 0.9733, 0.5226, 0.9092], ["Nd", 0.5352, 0.2068, 0.7257], ["O", 0.232, 0.3139, 0.9276], ["O", 0.7632, 0.2365, 0.7604], ["O", 0.6689, 0.9722, 0.786], ["Nd", 0.5588, 0.9079, 0.6697], ["Nd", 0.411, 0.7799, 0.8639], ["Nd", 0.1854, 0.6441, 0.9315], ["O", 0.8878, 0.7714, 0.8768], ["Hf", 0.8143, 0.1734, 0.7983], ["O", 0.6386, 0.1803, 0.8156], ["Nd", 0.3476, 0.3551, 0.6677], ["O", 0.2244, 0.6238, 0.7491], ["O", 0.9811, 0.0045, 0.6419], ["O", 0.62, 0.9704, 0.881], ["O", 0.6608, 0.8188, 0.9565], ["Nd", 0.7446, 0.6101, 0.7405], ["Nd", 0.8359, 0.9566, 0.8627], ["O", 0.2694, 0.2083, 0.7868], ["O", 0.7406, 0.4204, 0.7126], ["O", 0.0297, 0.6086, 0.7009], ["O", 0.3116, 0.1645, 0.637], ["Nd", 0.1259, 0.1789, 0.7443], ["O", 0.0789, 0.9455, 0.7492], ["O", 0.6284, 0.7578, 0.8494], ["O", 0.1927, 0.8256, 0.9598], ["O", 0.986, 0.4936, 0.6408], ["O", 0.1781, 0.4354, 0.8556], ["O", 0.8803, 0.0048, 0.9107], ["O", 0.494, 0.993, 0.9575], ["Nd", 0.838, 0.5359, 0.671], ["O", 0.5237, 0.7955, 0.7173], ["O", 0.6694, 0.8195, 0.6388], ["O", 0.3827, 0.9749, 0.8481], ["Hf", 0.0272, 0.8747, 0.7889], ["O", 0.3489, 0.157, 0.6934], ["Nd", 0.9419, 0.4276, 0.7348], ["Nd", 0.5942, 0.1622, 0.866], ["Hf", 0.0888, 0.1101, 0.9214], ["O", 0.1245, 0.6645, 0.8501], ["O", 0.8858, 0.1557, 0.8381], ["Nd", 0.1286, 0.2353, 0.8219], ["O", 0.9813, 0.1635, 0.7813], ["O", 0.8388, 0.204, 0.9597], ["O", 0.4419, 0.3882, 0.8808], ["O", 0.5763, 0.3776, 0.7623], ["O", 0.1236, 0.1812, 0.8788], ["O", 0.1463, 0.972, 0.9116], ["O", 0.1607, 0.333, 0.6412], ["Hf", 0.8503, 0.3789, 0.939], ["Nd", 0.4931, 0.3403, 0.9293], ["O", 0.5343, 0.613, 0.7581], ["Nd", 0.8685, 0.7818, 0.9272], ["Nd", 0.4424, 0.976, 0.798], ["O", 0.974, 0.2302, 0.7175], ["O", 0.4807, 0.4903, 0.9632]]}, "definitions": "The barrier for holes is the channel's valence edge less the insulator's, and that for electrons is the insulator's conduction edge less the channel's. By our own rule, the glass's valence edge passes over one filled level for every 20 anions, which in oxides usually puts it 0.2 to 0.7 eV under the highest, and with nitrogen can put it further. Its conduction edge passes over up to as many empty levels that are spread over fewer than ten atoms.", "run_times": ["r²SCAN and HSE06 on the channel's crystal in our DFT code (4 atoms): 11 s on 16 vCPUs (Intel Xeon).", "melt, quench and vibrations of the glass with PET-MAD, 6 runs (98 atoms): 1,223 to 2,092 s each on 4 vCPUs (AMD EPYC, Intel Xeon).", "r²SCAN relaxation of the glass in our DFT code, 6 runs (98 atoms): 242 to 1,511 s each on 16 vCPUs (Intel Xeon).", "levels of the glass in our DFT code, once with HSE06 and twice with dielectric-dependent PBE0, 6 runs (98 atoms): 516 to 1,019 s each on 16 vCPUs (Intel Xeon).", "melt and quench of the insulator on the channel with PET-MAD, 10 runs (275 atoms): 570 to 1,276 s each on 16 vCPUs (AMD EPYC, Intel Xeon).", "r²SCAN relaxation of the stack in our DFT code, 10 runs (365 atoms): 674 to 1,473 s each on 16 vCPUs (Intel Xeon)."]}